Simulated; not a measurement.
{"formula": "Zn2MnWN4", "space_group": "I-42m", "property": "band gap and magnetic moments under pressure", "method": {"name": "r²SCAN, from cells of slightly less and more volume with the shape and atoms relaxed, at 0 K", "program": "dft", "known_error": "In our tests of r²SCAN on nine mostly stiff crystals without moments, the gap's dE/d ln V was on average 1.0 eV from the measured one and its dE/dP 7 meV per GPa, though a soft crystal's error per GPa can be many times that, and those tests say nothing of a magnet's slopes."}, "notes": ["The slopes leave out spin–orbit coupling, which can change them.", "The remaining notes are on the crystal's structure and ground state.", "r²SCAN can choose the wrong magnetic order, or give one to a crystal that really has none."], "caution": "The crystal's structure or ground state is in some doubt; see the notes after the results.", "values": {"gap_slope_with_pressure_meV_per_GPa": -9.6, "gap_slope_with_log_volume_eV": 1.48, "least_direct_gap_slope_with_log_volume_eV": 2.15, "log_moment_slope_with_log_volume": 0.2, "hydrostatic_bulk_modulus_GPa": 154}, "structure": {"cell": {"a": 4.674, "c": 9.058}, "sites": [["Zn", "4d", 0, 0.5, 0.25], ["Mn", "2a", 0, 0, 0], ["W", "2b", 0, 0, 0.5], ["N", "8i", 0.2313, 0.2313, 0.3803]], "relaxed_in": "r²SCAN", "starting_structure": "a calculated one from the Alexandria database"}, "ground_state": {"method": "r²SCAN", "program": "dft", "energy_above_hull_meV_per_atom": 13, "band_gap_eV": 1.25, "band_gap_with_spin_orbit_eV": 1.24, "magnetic_order": "antiferromagnetic"}, "notes_on_the_results": {"notes": ["With 2% less and more volume (steps of 0.02 in ln V), and the shape and atoms relaxed, in the same magnetic order, the pressure changes by +3.21 and −2.94 GPa, which is a bulk modulus of 154 GPa. Each 1% of volume changes a by 0.34% and c by 0.32%.", "The r²SCAN gap changes by −30 meV when squeezed and by +29 meV when stretched, so dE/d ln V is 1.48 eV and dE/dP is −9.6 meV per GPa.", "The least direct gap changes by −45 meV when squeezed and by +41 meV when stretched, so its dE/d ln V is 2.15 eV and its dE/dP is −14.0 meV per GPa.", "The integral of the spin density's size, which is 0.60 μB per atom, changes by −0.42% when squeezed and by +0.39% when stretched, so d ln m/d ln V is 0.20.", "The remaining notes are on the crystal's structure and ground state.", "Without a U, the gap in r²SCAN of a compound with moments on an open d shell can be several times too narrow."]}, "run_times": {"this_property": ["r²SCAN relaxation in a fixed cell, 6 runs (16 atoms, 192 k-points, spin-polarised): from 12 s (1 step) to 26 s (4 steps) on 16 vCPUs (AMD EPYC), summing to 1.9 min.", "r²SCAN single point with band energies, 3 runs (16 atoms, 192 k-points, spin-polarised): from 13 s (bands at 34 k-points) to 19 s (bands at 45 k-points) on 16 vCPUs (AMD EPYC), summing to 50 s.", "Together these used 45 vCPU-minutes."]}}